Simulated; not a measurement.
{"formula": "CdTe0.743S0.257", "space_group": "F-43m", "property": "random alloy", "of": {"alloy": "CdTe1-xSx", "x": 0.257}, "method": {"name": "r²SCAN+rVV10 on a special quasirandom cell of 70 atoms, at 0 K and without the entropy of mixing; the gap is HSE06's without spin–orbit coupling, self-consistent on one k-point, plus what a dense mesh adds in the end members, and with degenerate band edges averaged", "program": "The DFT code, and icet 4.0 for the arrangement", "known_error": "In our tests on 14 alloys of tetrahedral semiconductors, the gap (with spin–orbit coupling, where that was calculated) was on average 0.2 eV narrower than the measured one (mostly at low temperature); outside the nitrides the bowing was on average 0.1 eV off, and usually too small; and six alloys' interaction parameters lay on average 0.03 eV from those fitted to phase diagrams, usually above."}, "notes": ["The distances are means over each shared site's 4 nearest atoms.", "The formation energy is relative to hcp Cd, orthorhombic S₈ and trigonal Te.", "Our list of phases has no other structure of this formula, so none was compared."], "structure": {"cell": {"a": 6.338}, "sites": [["Cd", "4a", 0, 0, 0], [{"Te": 0.743, "S": 0.257}, "4c", 0.25, 0.25, 0.25]], "relaxed_in": "r²SCAN+rVV10", "starting_structure": "one between the relaxed CdTe and CdS, both begun in the structure of CdTe, which is a measured one from the Crystallography Open Database"}, "values": {"band_gap_eV": 1.51, "band_gap_with_spin_orbit_eV": 1.3, "gap_type": "direct", "valence_top_at": "Γ", "conduction_bottom_at": "Γ", "bowing_at_this_x_eV": 1.1, "bowing_with_spin_orbit_eV": 1.19, "end_members_gaps_in_this_structure_eV": {"CdTe": 1.57, "CdS": 2.14}, "mixing_energy_meV_per_atom": 19.4, "interaction_parameter_eV_per_shared_site": 0.203, "formation_energy_eV_per_atom": -0.566, "density_g_per_cm3": 5.62, "volume_Å3_per_atom": 31.82, "volume_above_vegards_law_percent": -0.5, "mean_nearest_neighbour_distances_Å": {"Cd–Te": 2.81, "Cd–S": 2.57}}, "ground_state": {"method": "r²SCAN+rVV10", "program": "dft", "energy_above_hull_meV_per_atom": 19}, "notes_on_the_results": {"notes": ["The gap with spin–orbit coupling is HSE06's, less the 0.21 eV that the coupling takes from r²SCAN+rVV10's gap in this cell.", "The structure is the supercell's average, in CdTe's symmetry, and the atoms lie up to 0.40 Å from its sites. A learned potential took the relaxation's first steps, and DFT finished it."]}, "run_times": {"this_property": ["r²SCAN+rVV10 single point, 7 runs (2 atoms): from 2 s (9×9×9 k-mesh) to 13 s (5×5×5 k-mesh) on 4 vCPUs, summing to 44 s.", "r²SCAN+rVV10 relaxation, 2 runs (2 atoms): 12 s (5×5×5 k-mesh, 5 steps) and 13 s (6×6×6 k-mesh, 4 steps) on 4 vCPUs (Intel Xeon).", "r²SCAN+rVV10 relaxation (70 atoms, 2×2×2 k-mesh, 4 steps): 9.0 min on 16 vCPUs (AMD EPYC).", "r²SCAN+rVV10 single point with band energies, 6 runs (2 atoms): from 1 s (6×6×6 k-mesh, bands at 2 k-points) to 5 s (6×6×6 k-mesh, bands at 45 k-points) on 4 vCPUs, summing to 19 s.", "r²SCAN+rVV10 single point with band energies (70 atoms, 1 k-point, bands at 1 k-point): 58 s on 16 vCPUs (AMD EPYC).", "r²SCAN+rVV10+SOC single point with band energies, 4 runs (2 atoms): from 5 s (35 k-points, bands at 2 k-points) to 15 s (5×5×5 k-mesh, bands at 6 k-points) on 4 vCPUs, summing to 42 s.", "r²SCAN+rVV10+SOC single point with band energies (70 atoms, 1 k-point, bands at 1 k-point): 35 min on 16 vCPUs (AMD EPYC).", "The learned potential PET-MAD, first guess at the structure, which DFT may not use (2 atoms): 9 s on 4 vCPUs (Intel Xeon).", "The learned potential PET-MAD, relaxations of the shaken end members, with the choice of their supercell (70 atoms): 24 s on 4 vCPUs (Intel Xeon).", "HSE06 single point with band energies, 4 runs (2 atoms, bands at 2 k-points): from 6 s to 18 s (both of those: 35 k-points) on 16 vCPUs (AMD EPYC), summing to 44 s.", "icet and the learned potential PET-MAD, search for a special quasirandom structure, and its relaxation to start DFT from (70 atoms): 34 s on 4 vCPUs (Intel Xeon).", "HSE06 single point with unfolded bands (70 atoms, 1 k-point, bands at 1 k-point): 7.1 min on 32 vCPUs (AMD EPYC).", "Together these used 16 vCPU-hours.", "Of these, the runs added for a random alloy's supercell used 16 vCPU-hours.", "Its runs, timed or not, include those on its pure end members."]}}